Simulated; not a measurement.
{"material": "ZrO2 with Mg on 3.12% of the cation sites and compensating vacancies on 1.56% of the O sites, as a (111) film at +1% biaxial strain", "series": ["Fluorite oxides with 1 Mg on cation sites and 1 anion vacancy, in a cell of 32 formula units, as a (111) film at +1% strain: the host changes", "ZrO2 with 1 X on cation sites and 1 anion vacancy, in a cell of 32 formula units, as a (111) film at +1% strain: the element X changes", "ZrO2 with 1 Mg on cation sites and 1 anion vacancy, in a cell of 32 formula units, as a (111) film: the strain changes"], "method": "Plane-wave PAW DFT in our DFT code, with static nuclei, in a neutral periodic cell of 32 formula units, Zr31MgO63. Structures were searched with the learned potential PET-MAD, which also proposed the steps, and relaxed on r²SCAN+rVV10's forces at the k-point (¼, ¼, ¼). Values in r²SCAN, PBEsol and LDA are each relaxed again in that functional, on its own lattice, and HSE06's are single points on the r²SCAN+rVV10 structures. Energies, gaps and charges are taken on four k-points that include Γ, after a search for lower electronic states, which also tries spin in the main method, and in the others if the gap is narrow. A gap is between the last filled and the first empty level there, a defect's included. The smooth cutoff is centred at 570 eV, or 510 eV in HSE06. The film is a bulk cell with no surfaces, whose plane is held at this strain from the same composition's stress-free polar phase (positive is tensile). It can stretch and shear out of that plane. The polar phase's long axis is a, its polar and spacer layers alternate along b, and its polar axis is c. Space groups are those of the pure oxides. The starting state was tested for a plateau by relaxing its atoms further, towards 0.001 eV/Å, and then its cell if they moved, and any fall of over 0.5 meV per formula unit was kept. The reversed states and any minimum on a route weren't tested so. The cations are in one fixed quasi-random arrangement. Coordinations are Hoppe's effective ones, with their weighted bond lengths. The dopants' and vacancies' sites aren't searched again in the reversed state, so it can differ in energy. Uniform reversal is a climbing elastic band on which the rows of anions along c are held in step, as is the ions' net shift along a and b. The atoms are otherwise free. A barrier is its top over the starting state. That top wasn't tested for a second unstable direction, so a lower way may lie beside it. The polarisation is half the charge that a reversal moves along c, by Berry phases. Those phases, and the images' and the reversed state's energies, are at (¼, ¼, ¼). The steepest slope is the field along c at which the band's own path would run downhill throughout. Nothing is relaxed in a field, so it only estimates the intrinsic coercive field. Real films switch by nuclei and moving walls, at lower fields. The free path holds no atoms, and its barrier depends on the cell's size. It was searched with PET-MAD, on which its way between the saddles rests. The other methods have only the saddle that is highest in the main one.", "known_errors": ["The checks against measurements give mean differences, for r²SCAN+rVV10 unless another method is named. Our marks were set beforehand. A value's is in brackets, and changes between compositions or stresses have to be within 50% of their size, with 80% going the right way.", "The polarisation by the tetragonal route, against spontaneous ones inferred from Y-doped HfO2 films: 12% off on 3 values (mark 20%). This met our marks.", "That polarisation, against √3 times the remanent one of (111) HfO2 films with Ce, Y or Zr: 2.1 times as large on 5 values (mark 20%); the changes are 46% off; 2 of 2 go the right way. This missed our marks. A remanent value counts only the part of a film that is polar and switches.", "The steepest slope of a uniform reversal's energy against its polarisation, on the route where it's least, against the coercive fields along c of (111) HfO2 films with Ce, Y or Zr: 7.7 times as large on 5 values (mark 50%). This missed our marks. Films switch by nuclei and moving walls.", "Barriers have no measured values. Other dopants weren't checked, nor the effects of vacancies or strain.", "VASP's r²SCAN+rVV10 differs by 4% on 22 barriers (of 74 meV per formula unit on average).", "In undoped crystals, on 24 barriers (of 106 meV per formula unit on average), the differences from the RPA are 5% for r²SCAN+rVV10, 7% for r²SCAN, 5% for PBEsol, 9% for LDA and 12% for HSE06.", "The free path is searched twice, the second time harder, and the lower sound one is kept. ", "Our DFT code warns that the Berry phases' mesh is coarse, but 2×2×4 k-points changed 15 polarisations by 0.3% at most.", "Another quasi-random arrangement of the dopants changed 48 uniform barriers by 11% on average, and 37 meV per formula unit at most."], "starting_state": {"r²SCAN+rVV10": {"a_b_c_A": [5.288, 5.083, 5.106], "angles_deg": [90.7, 90.7, 90.6], "volume_per_cation_site_A3": 34.3, "by_element": {"Mg": {"coordination": 5.4, "bond_A": 2.113, "bader_charge_e": 1.77}, "Zr": {"coordination": 6.6, "bond_A": 2.148, "bader_charge_e": 2.69}, "O": {"coordination": 3.4, "bond_A": 2.147, "bader_charge_e": -1.35}}, "mean_anion_shifts_from_fluorite_A": {"tetragonal_along_a": 0.352, "polar_along_c": 0.262, "antipolar_along_c": 0.259}, "mean_stress_in_the_plane_GPa": 3.5}, "gap_eV": {"r²SCAN+rVV10": 4.0, "HSE06": 5.14}}, "uniform_reversal": {"by the tetragonal structure": {"motion": "The threefold oxygens go back through their fluorite sites, and the same layers end polar.", "barrier_meV_per_formula_unit": {"r²SCAN+rVV10": 26.2, "r²SCAN": 26.5, "PBEsol": 26.2, "LDA": 22.6, "HSE06": 26.4}, "polarisation_uC_per_cm2": {"r²SCAN+rVV10": 46.7, "r²SCAN": 44.6, "PBEsol": 47.5, "LDA": 49.3}, "steepest_slope_as_a_field_there_and_back_MV_per_cm": {"r²SCAN+rVV10": [8.0, 6.1], "r²SCAN": [8.1, 5.8], "PBEsol": [8.0, 6.1], "LDA": [7.4, 6.4]}, "reversed_state's_energy_meV_per_formula_unit": {"r²SCAN+rVV10": 7.0, "r²SCAN": 7.1, "PBEsol": 6.1, "LDA": 6.2}, "r²SCAN+rVV10": {"tetragonal_minimum": "yes", "polarisation_normal_to_the_film_uC_per_cm2": 26.9, "anions'_mean_travel_against_the_cations_A": 0.516, "effective_charge_of_an_anion_over_that_travel_e": -1.97, "images": {"charge_switched_uC_per_cm2": [0.0, 6.3, 12.6, 18.7, 24.1, 35.1, 45.2, 55.4, 63.9, 70.0, 79.7, 87.0, 93.3], "energy_meV_per_formula_unit": [0.0, 4.9, 15.3, 23.6, 26.1, 19.5, 13.6, 18.1, 24.1, 25.9, 20.5, 11.3, 7.0], "largest_force_left_eV_per_A": 0.02}}, "top": {"r²SCAN+rVV10": {"a_b_c_A": [5.25, 5.099, 5.1], "angles_deg": [90.6, 91.2, 90.8], "volume_per_cation_site_A3": 34.12, "by_element": {"Mg": {"coordination": 4.8, "bond_A": 2.08, "bader_charge_e": 1.77}, "Zr": {"coordination": 6.3, "bond_A": 2.139, "bader_charge_e": 2.69}, "O": {"coordination": 3.2, "bond_A": 2.138, "bader_charge_e": -1.35}}, "mean_anion_shifts_from_fluorite_A": {"tetragonal_along_a": 0.303, "polar_along_c": 0.12, "antipolar_along_c": 0.094}, "mean_stress_in_the_plane_GPa": 2.1}, "gap_eV": {"r²SCAN+rVV10": 4.37, "HSE06": 5.51}}}, "with the layers changing roles": {"motion": "The spacer layers turn polar as the polar ones turn into spacers. Halfway is the Pbcn structure, or the tetragonal one where the antipolar shift vanishes.", "barrier_meV_per_formula_unit": {"r²SCAN+rVV10": 38.0, "r²SCAN": 36.4, "PBEsol": 37.5, "LDA": 36.7, "HSE06": 36.3}, "polarisation_uC_per_cm2": {"r²SCAN+rVV10": 47.4, "r²SCAN": 44.9, "PBEsol": 47.9, "LDA": 49.9}, "steepest_slope_as_a_field_there_and_back_MV_per_cm": {"r²SCAN+rVV10": [8.3, 6.9], "r²SCAN": [8.0, 6.5], "PBEsol": [8.1, 6.8], "LDA": [8.5, 6.6]}, "reversed_state's_energy_meV_per_formula_unit": {"r²SCAN+rVV10": 16.2, "r²SCAN": 15.9, "PBEsol": 16.6, "LDA": 18.4}, "antipolar_shift_near_halfway_A": {"r²SCAN+rVV10": 0.0, "r²SCAN": 0.0, "PBEsol": 0.0, "LDA": 0.0}, "r²SCAN+rVV10": {"polarisation_normal_to_the_film_uC_per_cm2": 27.3, "anions'_mean_travel_against_the_cations_A": 0.524, "effective_charge_of_an_anion_over_that_travel_e": -1.97, "images": {"charge_switched_uC_per_cm2": [0.0, 7.4, 14.4, 22.6, 31.4, 37.8, 43.9, 52.1, 58.9, 72.0, 78.8, 86.7, 94.8], "energy_meV_per_formula_unit": [0.0, 6.5, 18.5, 27.0, 25.5, 19.9, 15.8, 18.5, 27.1, 37.9, 33.8, 22.6, 16.2], "largest_force_left_eV_per_A": 0.07}}, "top": {"r²SCAN+rVV10": {"a_b_c_A": [5.27, 5.093, 5.103], "angles_deg": [90.6, 90.9, 90.7], "volume_per_cation_site_A3": 34.23, "by_element": {"Mg": {"coordination": 4.7, "bond_A": 2.075, "bader_charge_e": 1.77}, "Zr": {"coordination": 6.2, "bond_A": 2.135, "bader_charge_e": 2.69}, "O": {"coordination": 3.2, "bond_A": 2.136, "bader_charge_e": -1.35}}, "mean_anion_shifts_from_fluorite_A": {"tetragonal_along_a": 0.314, "polar_along_c": -0.131, "antipolar_along_c": 0.113}, "mean_stress_in_the_plane_GPa": 2.0}, "gap_eV": {"r²SCAN+rVV10": 4.26, "HSE06": 5.39}}}, "across the cation planes": {"motion": "The threefold oxygens go on through a plane of cations, by the Pbcm structure. That moves charge the opposite way to the other two routes.", "barrier_meV_per_formula_unit": {"r²SCAN+rVV10": 133.8, "r²SCAN": 143.8, "PBEsol": 136.0, "LDA": 136.5, "HSE06": 161.8}, "polarisation_uC_per_cm2": {"r²SCAN+rVV10": 67.3, "r²SCAN": 68.9, "PBEsol": 67.0, "LDA": 66.9}, "steepest_slope_as_a_field_there_and_back_MV_per_cm": {"r²SCAN+rVV10": [14.6, 13.7], "r²SCAN": [15.3, 14.4], "PBEsol": [15.1, 14.3], "LDA": [16.2, 14.9]}, "reversed_state's_energy_meV_per_formula_unit": {"r²SCAN+rVV10": -0.5, "r²SCAN": -0.8, "PBEsol": -0.6, "LDA": -0.3}, "r²SCAN+rVV10": {"polarisation_normal_to_the_film_uC_per_cm2": 38.8, "anions'_mean_travel_against_the_cations_A": 0.732, "effective_charge_of_an_anion_over_that_travel_e": -2.0, "images": {"charge_switched_uC_per_cm2": [0.0, 8.1, 18.5, 31.6, 47.7, 65.9, 85.2, 102.4, 115.9, 126.3, 134.6], "energy_meV_per_formula_unit": [0.0, 7.8, 32.6, 73.4, 115.0, 133.3, 114.0, 71.7, 32.3, 7.5, -0.5], "largest_force_left_eV_per_A": 0.06}}, "top": {"r²SCAN+rVV10": {"a_b_c_A": [5.315, 5.034, 5.05], "angles_deg": [91.9, 91.0, 90.8], "volume_per_cation_site_A3": 33.75, "by_element": {"Mg": {"coordination": 5.0, "bond_A": 2.05, "bader_charge_e": 1.76}, "Zr": {"coordination": 6.0, "bond_A": 2.132, "bader_charge_e": 2.67}, "O": {"coordination": 3.1, "bond_A": 2.118, "bader_charge_e": -1.34}}, "mean_anion_shifts_from_fluorite_A": {"tetragonal_along_a": 0.345, "polar_along_c": 0.613, "antipolar_along_c": 0.614}, "mean_stress_in_the_plane_GPa": 4.7}, "gap_eV": {"r²SCAN+rVV10": 3.84, "HSE06": 4.91}}}}, "easiest_uniform_route": {"r²SCAN+rVV10": "by the tetragonal structure", "r²SCAN": "by the tetragonal structure", "PBEsol": "by the tetragonal structure", "LDA": "by the tetragonal structure", "HSE06": "by the tetragonal structure"}, "lowest_free_path_found": {"search": "PET-MAD relaxed 14 paths, towards 3 reversed states. The one that was kept, by its r²SCAN+rVV10 top, began as the route by the tetragonal structure, taken as a moving front. It has 2 high summits in PET-MAD, of which r²SCAN+rVV10 refined 1.", "barrier_meV_per_formula_unit": {"r²SCAN+rVV10": 23.8, "r²SCAN": 23.3, "PBEsol": 22.8, "LDA": 19.4, "HSE06": 22.8}, "note": "Its rows of oxygen are in step at its top, as at a saddle of uniform reversal, though a single atom can lead the motion there. That top is lower than the bands above found.", "r²SCAN+rVV10": {"barrier_eV_per_cell": 0.76, "rows_of_oxygen_at_the_top": {"under a fifth of the way": 0, "on their way": 8, "over four fifths of the way": 0}}, "top": {"r²SCAN+rVV10": {"a_b_c_A": [5.245, 5.089, 5.107], "angles_deg": [90.7, 91.2, 91.0], "volume_per_cation_site_A3": 34.06, "by_element": {"Mg": {"coordination": 5.3, "bond_A": 2.113, "bader_charge_e": 1.77}, "Zr": {"coordination": 6.4, "bond_A": 2.139, "bader_charge_e": 2.69}, "O": {"coordination": 3.2, "bond_A": 2.14, "bader_charge_e": -1.35}}, "mean_anion_shifts_from_fluorite_A": {"tetragonal_along_a": 0.3, "polar_along_c": -0.117, "antipolar_along_c": -0.103}, "mean_stress_in_the_plane_GPa": 1.4}, "gap_eV": {"r²SCAN+rVV10": 4.36, "HSE06": 5.49}}}, "changes": {"from": "ZrO2 with Mg on 3.12% of the cation sites and compensating vacancies on 1.56% of the O sites, as a (111) film at 0% biaxial strain", "the barrier to uniform reversal by the tetragonal structure, in meV per formula unit": {"r²SCAN+rVV10": -5.0, "r²SCAN": -4.7, "PBEsol": -4.3, "LDA": -3.9, "HSE06": -4.2, "methods_agree_on_the_sign": "yes"}, "the barrier to uniform reversal with the layers changing roles, in meV per formula unit": {"r²SCAN+rVV10": -4.7, "r²SCAN": -4.6, "PBEsol": -4.5, "LDA": -4.3, "HSE06": -4.3, "methods_agree_on_the_sign": "yes"}, "the barrier to uniform reversal across the cation planes, in meV per formula unit": {"r²SCAN+rVV10": 6.1, "r²SCAN": 5.6, "PBEsol": 4.5, "LDA": 6.0, "HSE06": 5.1, "methods_agree_on_the_sign": "yes"}, "the barrier on the lowest free path found, in meV per formula unit": {"r²SCAN+rVV10": -4.8, "r²SCAN": -6.0, "PBEsol": -5.2, "LDA": -3.5, "HSE06": -6.5, "methods_agree_on_the_sign": "yes"}, "the polarisation that reverses by the tetragonal structure, in μC/cm²": {"r²SCAN+rVV10": -2.4, "r²SCAN": -2.6, "PBEsol": -2.4, "LDA": -2.2, "methods_agree_on_the_sign": "yes"}, "the polarisation that reverses across the cation planes, in μC/cm²": {"r²SCAN+rVV10": 1.7, "r²SCAN": 1.9, "PBEsol": 1.5, "LDA": 1.4, "methods_agree_on_the_sign": "yes"}}, "r²SCAN+rVV10_structure_at_the_top_by_the_tetragonal_structure": {"cell_A": [[10.499, -0.022, -0.089], [-0.128, 10.196, -0.089], [-0.128, -0.022, 10.2]], "fractional_positions": {"Mg": "0.0226 0.0236 0.0253", "Zr": "0.0092 0.0091 0.5073; 0.9929 0.2450 0.2556; 0.9961 0.2461 0.7660; 0.0044 0.5057 0.0141; 0.0079 0.5038 0.5041; 0.9956 0.7553 0.2565; 0.0047 0.7394 0.7501; 0.2426 0.0013 0.2543; 0.2358 0.9993 0.7613; 0.2576 0.2408 0.0045; 0.2569 0.2447 0.5068; 0.2415 0.5037 0.2574; 0.2395 0.4977 0.7615; 0.2520 0.7482 0.0056; 0.2559 0.7495 0.5068; 0.5082 0.0047 0.0080; 0.5076 0.0078 0.5059; 0.4915 0.2496 0.2620; 0.4918 0.2491 0.7570; 0.5020 0.5005 0.0129; 0.5070 0.5072 0.5115; 0.4925 0.7463 0.2620; 0.4929 0.7475 0.7583; 0.7465 0.0023 0.2537; 0.7397 0.0091 0.7538; 0.7583 0.2410 0.0059; 0.7596 0.2460 0.5057; 0.7457 0.4962 0.2628; 0.7451 0.5024 0.7637; 0.7411 0.7414 0.0215; 0.7579 0.7475 0.5118", "O": "0.1506 0.1427 0.1436; 0.1052 0.1370 0.3887; 0.1472 0.1316 0.6377; 0.1100 0.1311 0.8867; 0.0837 0.3956 0.1597; 0.1643 0.3926 0.4086; 0.0825 0.3892 0.6558; 0.1585 0.3828 0.9060; 0.1454 0.6363 0.1341; 0.1036 0.6354 0.3842; 0.1467 0.6342 0.6371; 0.1014 0.6217 0.8829; 0.0904 0.8924 0.1557; 0.1636 0.8916 0.4040; 0.0890 0.8859 0.6465; 0.1394 0.8729 0.8938; 0.3992 0.1166 0.1350; 0.3557 0.1177 0.3855; 0.3966 0.1168 0.6343; 0.3565 0.1119 0.8860; 0.3364 0.3627 0.1558; 0.4121 0.3608 0.4094; 0.3341 0.3579 0.6594; 0.4094 0.3585 0.9057; 0.3942 0.6167 0.1392; 0.3543 0.6184 0.3883; 0.3961 0.6158 0.6384; 0.3494 0.6161 0.8891; 0.3401 0.8629 0.1508; 0.4118 0.8625 0.4037; 0.3365 0.8601 0.6572; 0.4102 0.8611 0.9037; 0.6478 0.1276 0.1314; 0.6064 0.1320 0.3812; 0.6441 0.1383 0.6317; 0.6043 0.1319 0.8822; 0.5867 0.3845 0.1558; 0.6598 0.3880 0.4069; 0.5841 0.3961 0.6611; 0.6620 0.3905 0.9086; 0.6419 0.6259 0.1453; 0.6042 0.6366 0.3936; 0.6496 0.6369 0.6434; 0.5979 0.6332 0.8936; 0.5915 0.8791 0.1488; 0.6660 0.8904 0.4054; 0.5869 0.8910 0.6541; 0.6769 0.8916 0.9069; 0.8954 0.1187 0.1358; 0.8571 0.1165 0.3855; 0.8963 0.1172 0.6350; 0.8563 0.1177 0.8826; 0.8377 0.3617 0.1524; 0.9087 0.3630 0.4011; 0.8317 0.3602 0.6568; 0.9064 0.3729 0.8995; 0.8925 0.6177 0.1365; 0.8522 0.6179 0.3885; 0.8988 0.6128 0.6342; 0.8550 0.6515 0.8835; 0.8412 0.8612 0.1501; 0.9130 0.8605 0.4095; 0.8424 0.8571 0.6773"}}, "run_times": ["tighter r²SCAN+rVV10 relaxations of the phases in our DFT code, 6 runs (95 atoms): 39 to 146 s each on 8 vCPUs (AMD EPYC, Intel Xeon).", "one route's r²SCAN+rVV10 relaxations and elastic bands in our DFT code, with starts and steps from PET-MAD, 3 runs (95 atoms): 941 to 952 s each on 8 vCPUs (AMD EPYC, Intel Xeon).", "a search for paths with PET-MAD, and its r²SCAN+rVV10 saddles in our DFT code, 2 runs (95 atoms): 814 to 1,936 s each on 16 vCPUs (Intel Xeon).", "r²SCAN+rVV10 single points in our DFT code, with a search for lower electronic states and Bader charges (95 atoms): 3,746 s on 8 vCPUs (Intel Xeon).", "the phases, bands and saddle relaxed again in r²SCAN, in our DFT code, with steps from PET-MAD (95 atoms): 1,980 s on 8 vCPUs (Intel Xeon).", "tighter r²SCAN relaxations of the phases in our DFT code (95 atoms): 624 s on 8 vCPUs (Intel Xeon).", "r²SCAN single points in our DFT code, with a search for lower electronic states (95 atoms): 870 s on 8 vCPUs (Intel Xeon).", "the phases, bands and saddle relaxed again in PBEsol, in our DFT code, with steps from PET-MAD (95 atoms): 1,493 s on 8 vCPUs (Intel Xeon).", "tighter PBEsol relaxations of the phases in our DFT code (95 atoms): 474 s on 8 vCPUs (Intel Xeon).", "PBEsol single points in our DFT code, with a search for lower electronic states (95 atoms): 192 s on 8 vCPUs (Intel Xeon).", "the phases, bands and saddle relaxed again in LDA, in our DFT code, with steps from PET-MAD (95 atoms): 1,375 s on 8 vCPUs (Intel Xeon).", "tighter LDA relaxations of the phases in our DFT code (95 atoms): 249 s on 8 vCPUs (Intel Xeon).", "LDA single points in our DFT code, with a search for lower electronic states (95 atoms): 168 s on 8 vCPUs (Intel Xeon).", "HSE06 single points in our DFT code, with a search for lower electronic states (95 atoms): 2,076 s on 16 vCPUs (AMD EPYC).", "r²SCAN+rVV10 single points in our DFT code, with a search for lower electronic states and Berry phases (95 atoms): 3,005 s on 8 vCPUs (Intel Xeon).", "r²SCAN single points in our DFT code, with a search for lower electronic states and Berry phases (95 atoms): 1,624 s on 8 vCPUs (Intel Xeon).", "PBEsol single points in our DFT code, with a search for lower electronic states and Berry phases (95 atoms): 407 s on 8 vCPUs (Intel Xeon).", "LDA single points in our DFT code, with a search for lower electronic states and Berry phases (95 atoms): 450 s on 8 vCPUs (Intel Xeon)."]}